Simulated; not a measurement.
{"formula": "FeNi12Rh5", "space_group": "Cmmm", "property": "orbital make-up of the electronic states", "method": {"name": "r²SCAN, with Löwdin's projections of the states", "program": "our DFT code", "known_error": "In our tests on 61 crystals, our DFT code and VASP agreed within 0.05 eV on a centre and 1 point on a share nine times in ten, but another choice of orbitals often changes a share by 10 to 60% of itself, and typically moves a centre by 0.1 eV, or by 0.3 for an early metal's d and 0.7 for a metal's p."}, "notes": ["Our DFT code projects the states on free atoms' orbitals, made orthogonal by Löwdin's method, and our own script averages over energy, so counts and shares are approximate.", "A shell's centre is the mean energy of the middle 80% of its filled states, over all its element's atoms, and its marks are the means around their 10% and 90% points. Its count includes its share of the bonds, so a formally empty shell has one too.", "Energies are from the Fermi level, and states are counted down to −12 eV. A shell may have gaps between its marks, so its centre is a mean and needn't be a level. Weight in a distant band can pull a mark far out, and the centre too.", "Densities of states are of both spins, and are converged to about 5%, except beside narrow peaks and in dips. Those at the Fermi level are averaged over about 0.1 eV, so beside a steep edge they take in its tail.", "The rest of the states lies in shells that aren't named, such as most elements' outer s, or in no orbital, as between the atoms. Most metals' empty p shells aren't projected on, so their neighbours' counts and shares take in part of that weight.", "The remaining notes are on the crystal's structure and ground state.", "r²SCAN puts the magnetic metals Cr, Fe and Co too low in energy beside many of their compounds, so one that has been made can seem unstable, most of all where that element is among its competing phases.", "r²SCAN can give a metal moments that are too large, or that the real one lacks, and can choose the wrong order."], "caution": "The crystal's structure or ground state is in some doubt; see the notes after the results.", "structure": {"cell": {"a": 10.673, "b": 10.867, "c": 3.632}, "sites": [["Fe", "2a", 0, 0, 0], ["Ni", "4g", 0.3303, 0, 0], ["Ni", "4h", 0.1729, 0, 0.5], ["Ni", "8p", 0.1711, 0.1647, 0], ["Ni", "8q", 0.1708, 0.3321, 0.5], ["Rh", "2c", 0.5, 0, 0.5], ["Rh", "4i", 0, 0.331, 0], ["Rh", "4j", 0, 0.1592, 0.5]], "relaxed_in": "r²SCAN", "starting_structure": "a calculated one from the Alexandria database"}, "values": {"filled_shells": {"Fe 3d": {"electrons_per_atom": 6.5, "centre_eV": -3.49, "lower_mark_eV": -5.4, "upper_mark_eV": -1.1}, "Ni 3d": {"electrons_per_atom": 8.8, "centre_eV": -2.27, "lower_mark_eV": -4.3, "upper_mark_eV": -0.7}, "Rh 4d": {"electrons_per_atom": 8.3, "centre_eV": -3.13, "lower_mark_eV": -5.4, "upper_mark_eV": -0.7}}, "states_at_the_fermi_level_per_eV_per_atom": 0.88, "mean_states_per_eV_per_atom_in_ranges_from_the_fermi_level": {"−1.5 to 0 eV": 1.67, "−0.3 to 0 eV": 0.94, "0 to 0.3 eV": 0.82, "0 to 1.5 eV": 0.79}, "shares_at_the_fermi_level_percent": {"Ni 3d": 63, "Rh 4d": 25, "Fe 3d": 3, "the rest": 9}, "states_at_the_fermi_level_per_eV_per_atom_of_its_element": {"Fe 3d": 0.4, "Ni 3d": 0.83, "Rh 4d": 0.8}}, "ground_state": {"method": "r²SCAN", "program": "our DFT code", "energy_above_hull_meV_per_atom": 24, "magnetic_order": "ferromagnetic"}, "notes_on_the_results": {"notes": ["Within 1.5 eV of the Fermi level the density of states, per eV and atom and averaged over about 0.1 eV, is highest (2.45) at −1.40 eV. Within 1.5 eV of the Fermi level it is lowest (0.38) at the upper end of that range.", "The remaining notes are on the crystal's structure and ground state.", "The ground state leaves out spin–orbit coupling, which is strong on Rh, and can change or remove the moments, and with them the order and any gap."]}, "run_times": {"this_property": ["Our DFT code, r²SCAN single point with density of states (18 atoms, 250 k-points, 1,458-point k-mesh for the density of states, spin-polarised): 6.2 min on 16 vCPUs (Intel Xeon)."]}}